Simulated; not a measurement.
{"formula": "Hg2SiF5", "space_group": "Cm", "property": "optical response and colour of a metal", "method": {"name": "r²SCAN+rVV10", "program": "dft", "known_error": "In our tests on 21 metals, its reflectance near 633 nm missed the measured one by 4 percentage points in the median, but by 19 to 28 in copper, TiN and AuAl₂, and in an earlier test by 38 in VN."}, "notes": ["The spectrum is that of independent particles, without local fields or spin–orbit coupling. The free electrons' damping isn't calculated, but taken as 0.1 eV. The transitions between bands are smeared by 0.1 eV, and their lifetimes, which would smooth peaks and dips, are left out.", "The lowest plasmon is taken as the first energy at which ε₁ rises through zero with an ε₂ under 2, or under 5 if that zero is sharp. The strongest peak of energy loss can lie far higher."], "caution": "Some of these results are doubtful; see the notes after them.", "values": {"unscreened_plasma_energy_of_free_electrons_eV": 3.49, "least_unscreened_plasma_energy_over_polarisations_eV": 0.11, "polarisation_of_plasmon_and_onset": "in the direction in which the crystal conducts best", "lowest_plasmon_eV": 3.68, "interband_onset_eV": 7.91, "width_of_clear_window_above_plasmon_eV": 4.23, "reflectance_percent": {"450 nm": 36, "550 nm": 37, "633 nm": 37, "650 nm": 37}, "permittivity_at_633_nm": {"ε1": -0.38, "ε2": 0.16}, "interband_ε2": {"0.5 eV": 0.0, "0.75 eV": 0.0, "1 eV": 0.0, "1.25 eV": 0.0, "1.5 eV": 0.0, "2 eV": 0.0, "3 eV": 0.04, "5 eV": 0.49}, "plasmonic_quality_−ε1/ε2_at_633_nm": 2.3, "colour_CIELAB": {"L*": 67, "a*": 0, "b*": 1, "C*": 1}, "sunlight_absorbed_by_an_opaque_piece_percent": 64, "daylight_through_a_10_nm_film_percent": 85, "width_of_hyperbolic_range_eV": 3.26, "absorption_of_a_small_sphere_in_water_um2_per_um3": {"400 to 700 nm": 40, "700 to 1350 nm": 0.46}, "mean_interband_ε2_from_800_to_2500_nm": 0.0}, "structure": {"cell": {"a": 5.098, "b": 10.273, "c": 5.516, "beta": 106.15}, "sites": [["Hg", "4b", 0, 0.2133, 0], ["Si", "2a", 0.4435, 0, 0.5511], ["F", "2a", 0.1909, 0, 0.6734], ["F", "2a", 0.2242, 0, 0.2591], ["F", "2a", 0.6673, 0, 0.8403], ["F", "4b", 0.0652, 0.3622, 0.4916]], "relaxed_in": "r²SCAN+rVV10", "starting_structure": "a calculated one from the Alexandria database"}, "ground_state": {"method": "r²SCAN+rVV10", "program": "dft", "energy_above_hull_meV_per_atom": 44, "magnetic_order": "none"}, "notes_on_the_results": {"notes": ["A reflectance is a flat surface's at normal incidence, and the colour is that of its mirror reflection in daylight. They and ε are means over polarisations. The film is free-standing, and the sunlight is AM1.5G. The sphere is far smaller than the wavelength, and a value for a range is a mean over photon energy.", "The crystal is so anisotropic that the film is calculated from the whole tensor of ε, and not from its mean. The film's value is the daylight that passes through flat grains which are much wider than the wavelength, averaged over all their orientations, for unpolarised light that falls face on. A single crystal 10 nm thick would pass 57 to 99%, depending on its orientation. A film whose grains are far smaller than its thickness would pass 76%, by Bruggeman's effective medium. We haven't tested either model of the grains against a measured film, and grains of a size between them can give a value outside both.", "The free electrons' plasma energy is 3.49 eV (6.0 along a, 0.3 along b and 0.1 perpendicular to the ab plane). The plasmon is given for light polarised in the direction in which the crystal conducts best. With the transitions between bands, the lowest plasmon lies at 3.68 eV, where that polarisation's ε₁ rises through zero and ε₂, with the free electrons' part, is 0.23.", "Up to 8 eV, the mean ε₂ of the transitions between bands has a local peak of 3.5 at 7.0 eV. For light polarised in the direction in which the crystal conducts best, the ε₂ of the transitions between bands first reaches 1 at 7.91 eV. It stays under 1 from the plasmon up to 7.91 eV, which is a clear window of 4.23 eV.", "At 633 nm, by axis, ε is −7.1 + 0.48i along a, 2.9 + 0.00i perpendicular to the ab plane and 3.1 + 0.00i along b. Depending on the polarisation, the reflectance runs from 7 to 96%, a contrast of 89 points.", "Between 0.5 and 5 eV, a small sphere of it in water absorbs with its most prominent peak at 2.47 eV, where its cross-section for each volume is 364 μm² per μm³ and ε is −3.5 + 0.24i for the polarisation that absorbs most. The sphere's plasmon needs ε₁ near −3.5 and a small ε₂.", "From 0.3 eV, the lowest energy that is looked at, to 3.56 eV the crystal is hyperbolic: ε₁ is negative for one polarisation and positive for another, and in both larger in size than ε₂. The loss matters least at 2.21 eV, where ε is −5.0 + 0.34i along a and 2.9 + 0.00i perpendicular to the ab plane. Its upper end is set by the negative ε₁, and just beyond it ε is −0.19 + 0.20i along a.", "Its free electrons move almost only along one direction. Such a metal often opens a gap by a Peierls distortion, which needs a larger cell or less symmetry than the relaxation allows."]}, "run_times": {"this_property": ["r²SCAN+rVV10 single point with independent-particle optics (8 atoms, 432 k-points, 82 bands, k·p interpolation between the k-points): 43 s on 16 vCPUs (Intel Xeon)."]}}